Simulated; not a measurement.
{"formula": "Cu13MoSi3S16", "space_group": "P-43n", "property": "electric field gradients and quadrupole couplings", "method": {"name": "r²SCAN", "program": "dft", "known_error": "In our tests on 74 crystals, 83 quadrupole couplings of various elements lay typically 10% from the measured ones, and within 25% four times in five, though small ones can be far off."}, "notes": ["The gradients are for atoms at rest. Vzz is the tensor's principal value of largest size. A coupling is the size of eQVzz/h, for the isotope's tabulated quadrupole moment Q (Stone, IAEA, INDC(NDS)-0833, 2021). A site's number counts its element's sites in the structure's order."], "caution": "Some of these results are doubtful; see the notes after them.", "values": {"sites": {"Cu1": {"Vzz_1e21_V_per_m2": -0.61, "asymmetry": 0.0, "Vzz_axis": "along ⟨100⟩", "isotope": "63Cu", "quadrupole_coupling_size_MHz": 3.25, "highest_NQR_line_MHz": 1.62}, "Cu2": {"Vzz_1e21_V_per_m2": 5.67, "asymmetry": 0.0, "Vzz_axis": "along ⟨111⟩ (towards a neighbouring S)", "isotope": "63Cu", "quadrupole_coupling_size_MHz": 30.2, "highest_NQR_line_MHz": 15.1}, "Cu3": {"Vzz_1e21_V_per_m2": 7.57, "asymmetry": 0.74, "Vzz_axis": "at 87° to its shortest bond (to S)", "isotope": "63Cu", "quadrupole_coupling_size_MHz": 40.3, "highest_NQR_line_MHz": 21.9}, "Mo": {"Vzz_1e21_V_per_m2": 0.0}, "Si": {"Vzz_1e21_V_per_m2": 0.17, "asymmetry": 0.0}, "S1": {"Vzz_1e21_V_per_m2": 0.55, "asymmetry": 0.0, "isotope": "33S", "quadrupole_coupling_size_MHz": 0.921, "highest_NQR_line_MHz": 0.461}, "S2": {"Vzz_1e21_V_per_m2": 9.35, "asymmetry": 0.11, "isotope": "33S", "quadrupole_coupling_size_MHz": 15.7, "highest_NQR_line_MHz": 7.86}}}, "structure": {"cell": {"a": 10.464}, "sites": [["Cu", "6c", 0.25, 0.5, 0], ["Cu", "8e", 0.2474, 0.2474, 0.2474], ["Cu", "12f", 0.2596, 0, 0], ["Mo", "2a", 0, 0, 0], ["Si", "6d", 0.25, 0, 0.5], ["S", "8e", 0.3752, 0.3752, 0.3752], ["S", "24i", 0.117, 0.3778, 0.6333]], "relaxed_in": "r²SCAN", "starting_structure": "a guess, made by putting other elements into another crystal's structure, and relaxing or resizing it with learned potentials"}, "ground_state": {"method": "r²SCAN", "program": "dft", "energy_above_hull_meV_per_atom": 0, "magnetic_order": "none"}, "notes_on_the_results": {"notes": ["By Löwdin's projections, Cu1's d orbitals hold 9.77 electrons, and dxy + dx²−y² − (dxz + dyz)/2 − dz² is +0.01, with z along the axis of Vzz; Cu2's d orbitals hold 9.74 electrons, and dxy + dx²−y² − (dxz + dyz)/2 − dz² is +0.02, with z along the axis of Vzz; Cu3's d orbitals hold 9.73 electrons, and dxy + dx²−y² − (dxz + dyz)/2 − dz² is +0.09, with z along the axis of Vzz. These counts move charge from anions to cations, so they compare only between sites with like neighbours, and to about 0.03 electron. A positive imbalance makes Vzz more positive, but uneven p orbitals, which aren't counted, often outweigh it.", "At Si, S1 and S2, a coarser mesh of k-points may change the gradient by up to a quarter, or by 0.04 × 10²¹ V/m² where it is small.", "The remaining notes are on the crystal's structure and ground state.", "The ground state's Fermi level lies less than 0.1 eV below a gap of about 0.9 eV, with 2 holes between them for every 66 atoms."]}, "run_times": {"this_property": ["r²SCAN single point with electric field gradients, 2 runs (66 atoms): 1.8 min (54 k-points) and 2.1 min (5×5×5 k-mesh) on 16 vCPUs (Intel Xeon).", "r²SCAN single point (66 atoms, 5×5×5 k-mesh): 2.9 min on 16 vCPUs (Intel Xeon).", "Together these used 1.8 vCPU-hours."]}}